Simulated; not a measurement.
{"formula": "Cs2UNpS4", "space_group": "P2/m", "property": "band gap", "method": {"name": "HSE06, without phonons or spin–orbit coupling", "program": "dft", "known_error": "We have no test on such magnets, and in our tests on four magnetic dioxides of actinides HSE06 missed the measured gap by 0.3 eV on average."}, "notes": ["Whether the gap is direct is judged in the zone of the magnetic cell, which is twice as large as the crystal's primitive cell and folds its bands.", "HSE06 with spin–orbit coupling isn't set up here for magnets.", "Spin–orbit coupling, which is left out, splits a partly filled f shell, and may change this gap markedly.", "The remaining notes are on the crystal's structure and ground state.", "A partly filled 5f shell has several states in r²SCAN, and a calculation can end in one that is up to 0.1 eV per atom above the lowest, with another gap and another ranking of the magnetic orders.", "The ground state's moments on uranium and neptunium are the spins alone, without the orbital moments that spin–orbit coupling brings. The real moments on uranium and neptunium, and their order, may be quite different, or they may vanish.", "r²SCAN puts the filled 5f levels of uranium and neptunium too high and the empty ones too low, which can close a gap.", "r²SCAN+rVV10 can give a metal moments that are too large, or that the real one lacks, and can choose the wrong order."], "caution": "The crystal's structure or ground state is in some doubt; see the notes after the results.", "values": {"band_gap_eV": 0.52, "gap_type": "indirect, but nearly direct", "least_direct_gap_eV": 0.53, "band_gap_with_spin_orbit_eV": null}, "structure": {"cell": {"a": 7.212, "b": 4.157, "c": 8.381, "beta": 106.69}, "sites": [["Cs", "1a", 0, 0, 0], ["Cs", "1e", 0.5, 0.5, 0], ["U", "1f", 0, 0.5, 0.5], ["Np", "1g", 0.5, 0, 0.5], ["S", "2m", 0.2265, 0, 0.6852], ["S", "2n", 0.2702, 0.5, 0.314]], "relaxed_in": "r²SCAN+rVV10", "starting_structure": "a calculated one from the Alexandria database"}, "ground_state": {"method": "r²SCAN+rVV10", "program": "dft", "energy_above_hull_meV_per_atom": 0, "band_gap_eV": 0.0, "band_gap_with_spin_orbit_eV": 0.0, "magnetic_order": "antiferromagnetic", "kind_of_order_is_decided_in_this_method": false}, "notes_on_the_results": {"notes": ["The structure was relaxed as a metal's, since r²SCAN+rVV10 leaves it no gap.", "The remaining notes are on the crystal's structure and ground state.", "The magnetic order is undecided, since the lowest states are too close to rank with confidence."]}, "run_times": {"this_property": ["HSE06 single point with band energies, with its SCF unconverged, 2 runs (16 atoms, 32 k-points, bands at 9 k-points, spin-polarised): 1.8 to 2.9 min each on 32 vCPUs (Intel Xeon).", "PBEsol+U single point, 2 runs (16 atoms, 6 k-points, spin-polarised): 39 s to 4.5 min each on 4 vCPUs (Intel Xeon).", "PBEsol+U search for the lowest filling of the orbitals (16 atoms, 6 k-points, spin-polarised, light settings): 4.7 min on 4 vCPUs (Intel Xeon).", "HSE06 single point with band energies, 2 runs (16 atoms, 32 k-points, spin-polarised): 20 min (bands at 7 k-points) and 28 min (bands at 9 k-points) on 32 vCPUs (Intel Xeon).", "Together these used 29 vCPU-hours."]}}